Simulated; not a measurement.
{"formula": "C16H10N4O4", "space_group": "P-1", "property": "electric field gradients and quadrupole couplings", "method": {"name": "r²SCAN+rVV10", "program": "dft", "known_error": "In our tests on 74 crystals, 83 quadrupole couplings of various elements lay typically 10% from the measured ones, and within 25% four times in five, though small ones can be far off."}, "notes": ["The gradients are for atoms at rest. Vzz is the tensor's principal value of largest size. A coupling is the size of eQVzz/h, for the isotope's tabulated quadrupole moment Q (Stone, IAEA, INDC(NDS)-0833, 2021). A site's number counts its element's sites in the structure's order.", "Our tests had no ²H, and no ¹⁴N in a molecule. Where water or a CH₃, NH₃ or NH₄ group turns, a measured coupling is an average, and can be far smaller.", "The remaining notes are on the crystal's structure and ground state.", "In a crystal of molecules, the gap in r²SCAN+rVV10 was typically 35 to 45% narrower than by G₀W₀ in our tests."], "caution": "Some of these results are doubtful; see the notes after them.", "structure": {"cell": {"a": 7.864, "b": 9.942, "c": 10.54, "alpha": 108.08, "beta": 106.39, "gamma": 100.33}, "sites": [["C", "2i", 0.0148, 0.2859, 0.4235], ["C", "2i", 0.0796, 0.834, 0.824], ["C", "2i", 0.1882, 0.8973, 0.3293], ["C", "2i", 0.2078, 0.6386, 0.2336], ["C", "2i", 0.2138, 0.7736, 0.2197], ["C", "2i", 0.2214, 0.9543, 0.9554], ["C", "2i", 0.2203, 0.5229, 0.1254], ["C", "2i", 0.24, 0.5497, 0.0075], ["C", "2i", 0.2379, 0.7899, 0.0975], ["C", "2i", 0.2599, 0.4366, 0.8937], ["C", "2i", 0.29, 0.0921, 0.9531], ["C", "2i", 0.2938, 0.0479, 0.5726], ["C", "2i", 0.277, 0.9367, 0.0866], ["C", "2i", 0.4037, 0.208, 0.0801], ["C", "2i", 0.4457, 0.7015, 0.6596], ["C", "2i", 0.4434, 0.1808, 0.2055], ["H", "2i", 0.0371, 0.7242, 0.4937], ["H", "2i", 0.034, 0.397, 0.4235], ["H", "2i", 0.145, 0.2588, 0.4368], ["H", "2i", 0.1548, 0.0355, 0.5754], ["H", "2i", 0.1949, 0.6232, 0.3283], ["H", "2i", 0.2121, 0.4156, 0.1322], ["H", "2i", 0.2491, 0.109, 0.8536], ["H", "2i", 0.3413, 0.1475, 0.5541], ["H", "2i", 0.3893, 0.0495, 0.6704], ["H", "2i", 0.4603, 0.3169, 0.0834], ["O", "2i", 0.0634, 0.2373, 0.177], ["O", "2i", 0.0776, 0.9637, 0.3004], ["O", "2i", 0.1254, 0.8195, 0.7096], ["O", "2i", 0.2973, 0.921, 0.4606], ["N", "2i", 0.2495, 0.6795, 0.993], ["N", "2i", 0.2816, 0.3467, 0.8043], ["N", "2i", 0.3557, 0.6054, 0.5519], ["N", "2i", 0.3848, 0.0479, 0.209]], "relaxed_in": "r²SCAN+rVV10", "starting_structure": "a measured one from the Crystallography Open Database"}, "values": {"sites": {"C1": {"Vzz_1e21_V_per_m2": 5.17, "asymmetry": 0.03}, "C2": {"Vzz_1e21_V_per_m2": 3.15, "asymmetry": 0.91}, "C3": {"Vzz_1e21_V_per_m2": 3.15, "asymmetry": 0.89}, "C4": {"Vzz_1e21_V_per_m2": 3.91, "asymmetry": 0.16}, "C5": {"Vzz_1e21_V_per_m2": 2.65, "asymmetry": 0.37}, "C6": {"Vzz_1e21_V_per_m2": 2.49, "asymmetry": 0.41}, "C7": {"Vzz_1e21_V_per_m2": 3.41, "asymmetry": 0.26}, "C8": {"Vzz_1e21_V_per_m2": -1.81, "asymmetry": 0.32}, "C9": {"Vzz_1e21_V_per_m2": 2.54, "asymmetry": 0.4}, "C10": {"Vzz_1e21_V_per_m2": -3.61, "asymmetry": 0.04}, "C11": {"Vzz_1e21_V_per_m2": 3.94, "asymmetry": 0.18}, "C12": {"Vzz_1e21_V_per_m2": 5.31, "asymmetry": 0.07}, "C13": {"Vzz_1e21_V_per_m2": 2.4, "asymmetry": 0.39}, "C14": {"Vzz_1e21_V_per_m2": 3.12, "asymmetry": 0.17}, "C15": {"Vzz_1e21_V_per_m2": -3.51, "asymmetry": 0.06}, "C16": {"Vzz_1e21_V_per_m2": -1.79, "asymmetry": 0.55}, "H1": {"Vzz_1e21_V_per_m2": 2.85, "asymmetry": 0.09, "isotope": "2H", "quadrupole_coupling_size_MHz": 0.197, "highest_NQR_line_MHz": 0.152}, "H2": {"Vzz_1e21_V_per_m2": 2.78, "asymmetry": 0.1, "isotope": "2H", "quadrupole_coupling_size_MHz": 0.192, "highest_NQR_line_MHz": 0.148}, "H3": {"Vzz_1e21_V_per_m2": 2.78, "asymmetry": 0.09, "isotope": "2H", "quadrupole_coupling_size_MHz": 0.192, "highest_NQR_line_MHz": 0.149}, "H4": {"Vzz_1e21_V_per_m2": 2.73, "asymmetry": 0.1, "isotope": "2H", "quadrupole_coupling_size_MHz": 0.188, "highest_NQR_line_MHz": 0.146}, "H5": {"Vzz_1e21_V_per_m2": 2.75, "asymmetry": 0.05, "isotope": "2H", "quadrupole_coupling_size_MHz": 0.19, "highest_NQR_line_MHz": 0.145}, "H6": {"Vzz_1e21_V_per_m2": 2.74, "asymmetry": 0.06, "isotope": "2H", "quadrupole_coupling_size_MHz": 0.19, "highest_NQR_line_MHz": 0.145}, "H7": {"Vzz_1e21_V_per_m2": 2.79, "asymmetry": 0.04, "isotope": "2H", "quadrupole_coupling_size_MHz": 0.193, "highest_NQR_line_MHz": 0.147}, "H8": {"Vzz_1e21_V_per_m2": 2.77, "asymmetry": 0.09, "isotope": "2H", "quadrupole_coupling_size_MHz": 0.191, "highest_NQR_line_MHz": 0.148}, "H9": {"Vzz_1e21_V_per_m2": 2.79, "asymmetry": 0.08, "isotope": "2H", "quadrupole_coupling_size_MHz": 0.193, "highest_NQR_line_MHz": 0.148}, "H10": {"Vzz_1e21_V_per_m2": 2.92, "asymmetry": 0.06, "isotope": "2H", "quadrupole_coupling_size_MHz": 0.201, "highest_NQR_line_MHz": 0.154}, "O1": {"Vzz_1e21_V_per_m2": -14.4, "asymmetry": 0.05, "isotope": "17O", "quadrupole_coupling_size_MHz": 8.94, "highest_NQR_line_MHz": 2.68}, "O2": {"Vzz_1e21_V_per_m2": -14.3, "asymmetry": 0.05, "isotope": "17O", "quadrupole_coupling_size_MHz": 8.86, "highest_NQR_line_MHz": 2.66}, "O3": {"Vzz_1e21_V_per_m2": 15.2, "asymmetry": 0.38, "isotope": "17O", "quadrupole_coupling_size_MHz": 9.42, "highest_NQR_line_MHz": 2.75}, "O4": {"Vzz_1e21_V_per_m2": 15.1, "asymmetry": 0.34, "isotope": "17O", "quadrupole_coupling_size_MHz": 9.32, "highest_NQR_line_MHz": 2.74}, "N1": {"Vzz_1e21_V_per_m2": -9.93, "asymmetry": 0.23, "Vzz_axis": "at 58° to its shortest bond (to C)", "isotope": "14N", "quadrupole_coupling_size_MHz": 4.91, "highest_NQR_line_MHz": 3.96}, "N2": {"Vzz_1e21_V_per_m2": -8.6, "asymmetry": 0.05, "Vzz_axis": "towards a neighbouring C", "isotope": "14N", "quadrupole_coupling_size_MHz": 4.25, "highest_NQR_line_MHz": 3.24}, "N3": {"Vzz_1e21_V_per_m2": -8.57, "asymmetry": 0.05, "Vzz_axis": "towards a neighbouring C", "isotope": "14N", "quadrupole_coupling_size_MHz": 4.23, "highest_NQR_line_MHz": 3.23}, "N4": {"Vzz_1e21_V_per_m2": -9.82, "asymmetry": 0.22, "Vzz_axis": "at 59° to its shortest bond (to C)", "isotope": "14N", "quadrupole_coupling_size_MHz": 4.85, "highest_NQR_line_MHz": 3.9}}}, "ground_state": {"method": "r²SCAN+rVV10", "program": "dft", "energy_above_hull_meV_per_atom": 319, "magnetic_order": "none"}, "notes_on_the_results": {"notes": ["By Löwdin's projections, N1's p orbital along the axis of Vzz holds 1.61 electrons, and the two across it 1.13 each on average; N2's p orbital along the axis of Vzz holds 1.50 electrons, and the two across it 1.09 each on average; N4's p orbital along the axis of Vzz holds 1.60 electrons, and the two across it 1.13 each on average. These counts move charge from anions to cations, so they compare only between sites with like neighbours, and to about 0.03 electron. In our tests such counts followed large changes of a gradient, but not always those of about 10%.", "Where the asymmetry is near 1, Vzz's sign and axis say little.", "The remaining notes are on the crystal's structure and ground state.", "Its volume ends 9% smaller than in the measured structure from which it began. The calculation leaves out thermal and zero-point expansion."]}, "run_times": {"this_property": ["r²SCAN+rVV10 single point with electric field gradients (68 atoms, 72 k-points): 23 s on 16 vCPUs (AMD EPYC).", "r²SCAN+rVV10 single point (68 atoms, 72 k-points): 94 s on 16 vCPUs (Intel Xeon).", "Together these used 31 vCPU-minutes."]}}